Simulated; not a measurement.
{"formula": "AcCuPuO6", "space_group": "C2", "property": "magnetic ground state among collinear orders", "method": {"name": "r²SCAN+U (U = 3 eV on Cu)", "program": "dft", "known_error": "It can choose the wrong order, or give one to a crystal that really has none, and on three antiferromagnets of divalent Cu in our tests, r²SCAN with a U made the strongest coupling 1.3 to 1.9 times the measured one."}, "notes": ["The moments are spins alone, and a site's is that within a sphere whose radius is about 0.4 of its atom's shortest bond.", "A label such as O1 counts that element's sites, in the structure's order.", "The values with spin–orbit coupling rest on a further run, with no atom moved and the spins started along c. All the others leave it out. A small change in an actinide's spin doesn't show that the coupling matters little.", "A partly filled 5f shell has several states in r²SCAN, and a calculation can end in one that is up to 0.1 eV per atom above the lowest, with another gap and another ranking of the magnetic orders.", "The moments on plutonium are the spins alone, without the orbital moment, which opposes the spin and is usually as large or larger. The real moments on plutonium, and their order, may be quite different, or they may vanish.", "r²SCAN puts the filled 5f levels of plutonium too high and the empty ones too low, so the real gap may be much wider than r²SCAN's, as it was by 1.5 to 2 eV in our tests of three dioxides.", "With spin–orbit coupling a gap in r²SCAN+U is usually too narrow, so it needn't be nearer the real one than the gap without."], "caution": "Some of these results are doubtful; see the notes after them.", "values": {"magnetic_order": "antiferromagnetic", "kind_of_order_is_decided_in_this_method": true, "net_moment_μB_per_formula_unit": 0.0, "site_moments_μB": {"Cu": [0.68, -0.68], "Pu": [1.15, -1.15], "O1": [0.13, -0.13], "O2": [0.08, -0.08], "O3": [0.13, -0.13]}, "with_spin_orbit": {"sizes_of_spin_moments_μB": {"Cu": 0.68, "Pu": 1.06}}, "without_it_on_the_same_k_points": {"sizes_of_spin_moments_μB": {"Cu": 0.68, "Pu": 1.15}}, "list_of_orders": [{"order": "the ground state's order (spins opposed in all of the Cu–Pu pairs at 2.99 Å, all at 3.17 Å and all of the Cu–Cu pairs at 5.41 Å)", "energy_meV_per_magnetic_atom": -5.4}, {"order": "Cu opposed to Pu (spins opposed in all of the Cu–Pu pairs at 2.99 Å, all at 3.17 Å and none of the Cu–Cu pairs at 5.41 Å)", "energy_meV_per_magnetic_atom": -5.0}, {"order": "spins opposed in all of the Cu–Pu pairs at 2.99 Å, half at 3.17 Å and none of the Cu–Cu pairs at 5.41 Å", "energy_meV_per_magnetic_atom": -4.4}, {"order": "parallel spins", "energy_meV_per_magnetic_atom": 0}]}, "structure": {"cell": {"a": 5.642, "b": 8.857, "c": 5.421, "beta": 93.75}, "sites": [["Cu", "2a", 0, 0, 0], ["Ac", "2b", 0, 0.3049, 0.5], ["Pu", "2a", 0, 0.6626, 0], ["O", "4c", 0.1281, 0.8314, 0.2135], ["O", "4c", 0.1461, 0.5182, 0.2315], ["O", "4c", 0.1889, 0.1517, 0.1857]], "relaxed_in": "r²SCAN+U (U = 3 eV on Cu)", "starting_structure": "a calculated one from the Alexandria database"}, "ground_state": {"method": "r²SCAN+U", "program": "dft", "energy_above_hull_meV_per_atom": 40}, "notes_on_the_results": {"notes": ["By their coarse meshes of k-points, the list's energies can be several meV off.", "Spins are opposed in all of the Cu–Pu pairs at 2.99 Å and in all at 3.17 Å.", "This is the lowest state found from 13 collinear starts. The list's distances and energies, per Cu or Pu atom, are from rougher runs with fewer k-points, on the structure relaxed from parallel spins. With the two compared states relaxed and with the full k-points, this state lies 5.7 meV per Cu or Pu atom below parallel spins. The list leaves out further states, from −4.3 up.", "The electrons with a U may settle in several states, and this is the lowest that a search found in this cell."]}}